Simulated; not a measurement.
{"formula": "Ti6VIr5", "space_group": "Cmmm", "property": "plasma frequency and Fermi velocity", "method": {"name": "r²SCAN", "program": "The DFT code and BoltzTraP2 26.3.1", "known_error": "In our tests on 28 metals, its plasma frequencies missed the measured ones by 13% in the median and were mostly too high, most of all in the magnets Fe and FeSn, at 1.7 and 2.6 times the measured."}, "notes": ["BoltzTraP2 interpolated the bands from 478 irreducible k-points. The sums over the Fermi surface are at 300 K, without spin–orbit coupling. The plasma frequency is Drude's, unscreened. All electrons are taken to have one mean free path λ, which isn't calculated. Correlations that make electrons heavier are left out."], "values": {"plasma_frequency_eV": 4.06, "rms_fermi_velocity_1e5_m_per_s": 4.68, "resistivity_times_mean_free_path_1e-16_ohm_m2": 14.2, "lowest_plasma_frequency_eV": 2.9, "highest_plasma_frequency_eV": 5.55, "resistivity_times_mean_free_path_along_best_axis_1e-16_ohm_m2": 7.7, "resistivity_times_mean_free_path_along_worst_axis_1e-16_ohm_m2": 27.6}, "structure": {"cell": {"a": 4.294, "b": 12.875, "c": 6.398}, "sites": [["Ti", "4k", 0, 0, 0.2429], ["Ti", "8n", 0, 0.3354, 0.245], ["V", "2b", 0.5, 0, 0], ["Ir", "2c", 0.5, 0, 0.5], ["Ir", "4i", 0, 0.1675, 0], ["Ir", "4j", 0, 0.1674, 0.5]], "relaxed_in": "r²SCAN", "starting_structure": "a calculated one from the Alexandria database"}, "ground_state": {"method": "r²SCAN", "program": "dft", "energy_above_hull_meV_per_atom": 13, "magnetic_order": "none"}, "notes_on_the_results": {"notes": ["The plasma frequency is 5.55 eV along c, 3.21 along a and 2.90 along b, with a root mean square of 4.06. On their own k-mesh, these sums have 0.43 states per eV and atom at the Fermi level.", "The resistivity times λ is 7.70 × 10⁻¹⁶ Ω m² along c, 22.5 along a and 27.6 along b, with a harmonic mean of 14.2."]}, "run_times": {"this_property": ["r²SCAN single point with band energies, 5 runs (12 atoms, 240 k-points): from 14 s (bands at 88 k-points) to 44 s (bands at 320 k-points) on 16 vCPUs (Intel Xeon), summing to 2.0 min.", "BoltzTraP2, band interpolation and Boltzmann transport, 3 runs (12 atoms, 10 bands): from 3 s (88 irreducible k-points) to 6 s (478 irreducible k-points) on 4 vCPUs, summing to 13 s.", "Together these used 33 vCPU-minutes."]}}